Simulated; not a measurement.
{"formula": "ErIrSi", "space_group": "Pnma", "property": "relaxed structure and formation energy", "method": {"name": "r²SCAN", "program": "our DFT code", "known_error": "On compounds of trivalent lanthanides with 4f in the core in our tests, it missed measured volumes by 1.5% and five formation enthalpies by 0.1 eV per atom on average. Its competing phases and elements may have used one too. Put on one zero, their energies agreed within 0.13 meV per atom in nine of ten, but about one magnetic run in fifty ended in another state."}, "notes": ["A learned potential took the relaxation's first steps, and DFT finished it. No distortion of lower symmetry was looked for, except any that an order of spins or orbitals brings, so the crystal may be unstable against one.", "The values with spin–orbit coupling rest on a further run, with no atom moved. All the others leave it out. The coupling's change in the states at the Fermi level is from a coarse mesh of k-points, which in our tests left it up to 0.06 per eV per atom off.", "The hull is built from a list of measured and predicted phases of these elements, in the same method. Most of those were relaxed by a learned potential and then loosely by DFT, which in a few left the potential's cell as it was.", "The states at the Fermi level are averaged over about 0.1 eV.", "The formation energy is relative to hcp Er (taken without spin, though weak 5d moments would lower it by about 20 meV per atom), fcc Ir and diamond Si.", "Er is calculated as trivalent, with its 4f electrons held in the core, so their moment and levels are left out. Its PAW file is pslibrary's, regenerated with an added f projector that was set by agreement with VASP.", "Holding 4f in the core leaves false steps in formation energy from one lanthanide to the next. The energy above the hull mostly cancels these steps. A frozen 4f shell overstates the lanthanides' contraction. In our r²SCAN tests against measured cells, insulators' volumes were typically 2% too large with Pr or Nd and 1 to 2% too small with Dy to Tm, against 0.5% too large with Y, La or Lu.", "Its values with spin–orbit coupling are our DFT code's without it, plus the changes that VASP finds in r²SCAN, since our DFT code can't add it with our PAW files that hold 4f electrons in the core."], "structure": {"cell": {"a": 6.773, "b": 4.192, "c": 7.372}, "sites": [["Er", "4c", 0.0017, 0.25, 0.188], ["Ir", "4c", 0.1569, 0.25, 0.566], ["Si", "4c", 0.2976, 0.25, 0.8891]], "relaxed_in": "r²SCAN", "before_relaxation": {"source": "a measured one from the Crystallography Open Database", "space_group": "Pnma", "cell": {"a": 6.734, "b": 4.161, "c": 7.449}, "sites": [["Er", "4c", 0.0064, 0.25, 0.1864], ["Ir", "4c", 0.1569, 0.25, 0.564], ["Si", "4c", 0.2947, 0.25, 0.8871]]}}, "values": {"formation_energy_eV_per_atom": -1.194, "energy_above_hull_meV_per_atom": 0, "band_gap_eV": 0.0, "states_at_fermi_level_per_eV_per_atom": 0.31, "unenhanced_sommerfeld_coefficient_mJ_per_K2_per_mol_of_atoms": 0.74, "density_g_per_cm3": 12.3, "volume_Å3_per_atom": 17.44, "magnetic_order_without_4f_moments": "none", "formation_energy_with_spin_orbit_eV_per_atom": -1.19, "band_gap_with_spin_orbit_eV": 0.0, "states_at_fermi_level_with_spin_orbit_per_eV_per_atom": 0.31, "dimensions_of_bonding": 3, "is_polar": false, "nearest_neighbours_Å": {"Ir–Si": 2.46, "Er–Si": 2.9}, "neighbours": {"Er": "5 Si (2 at 2.90, 2 at 2.97 and 1 at 2.98 Å), 6 Ir at 2.97 to 3.25 Å and 4 Er (2 at 3.48 and 2 at 3.51 Å) [1 more Si at 3.41 Å]", "Ir": "4 Si (1 at 2.46, 2 at 2.49 and 1 at 2.57 Å), 6 Er at 2.97 to 3.25 Å and 2 Ir at 3.14 Å", "Si": "4 Ir (1 at 2.46, 2 at 2.49 and 1 at 2.57 Å) and 5 Er (2 at 2.90, 2 at 2.97 and 1 at 2.98 Å) [1 more Er at 3.41 Å]"}, "shortest_distances_of_other_pairs_Å": {"Si–Si": 3.82}, "lowest_mixture_of_other_formulas": [{"formula": "Er4Ir4Si3", "space_group": "C2/c", "share_of_atoms": 0.458, "formation_energy_eV_per_atom": -1.18, "structure_is_by_analogy": true}, {"formula": "Er3Ir2Si3", "space_group": "Cmcm", "share_of_atoms": 0.333, "formation_energy_eV_per_atom": -1.109, "structure_is_from": "Alexandria"}, {"formula": "ErIr2Si2", "space_group": "I4/mmm", "share_of_atoms": 0.208, "formation_energy_eV_per_atom": -1.176, "structure_is_from": "the Materials Project"}], "energy_above_that_mixture_meV_per_atom": -39}, "measured": ["Measured at an unlisted temperature: a = 6.734 Å, b = 4.161 Å and c = 7.449 Å (Monatshefte für Chemie 135, 1335, 2004; COD 1535244). The relaxed volume is 0.3% larger. In the measured cell, the relaxed fractional coordinates put every atom within 0.04 Å of its measured place.", "The measured magnetic order of its Er atoms is antiferromagnetic, in a sine-modulated pattern, at 1.5 K, by magnetisation and neutron diffraction (quoted by Gupta and Suresh, arXiv:1408.3238, 2014). The calculation holds the 4f electrons of Er in the core, and so leaves out their moments.", "A real order can be non-collinear, or repeat over a longer distance than any of the few arrangements that are calculated.", "Measured: volume 17.38 Å³/atom (diffraction).", "Measured: volume 17.39 Å³/atom (diffraction)."], "notes_on_the_results": {"notes": ["Learned potentials relaxed some other structures of this formula and put them higher, and DFT didn't calculate them. The nearest are in space groups P2_13 and P-62m, and are estimated to lie about 125 and 155 meV per atom higher.", "The relaxed crystal is itself among the listed phases, one from the Materials Project, and the Materials Project or the COD lists a sample in its space group.", "No lower state came from starting with parallel spins."]}, "run_times": {"relaxation_and_ground_state": ["The learned potential PET-OMat, first guess at the structure, which DFT may not use (12 atoms): 9 s on 4 vCPUs (AMD EPYC).", "Our DFT code, r²SCAN single point, 4 runs (12 atoms): from 11 s (160 k-points, light settings) to 25 s (160 k-points, spin-polarised, light settings) on 4 vCPUs (AMD EPYC), summing to 70 s.", "Our DFT code, r²SCAN single point (12 atoms, 450 k-points): 9 s on 16 vCPUs (AMD EPYC).", "Our DFT code, r²SCAN relaxation (12 atoms, 200 k-points, 5 steps): 9 s on 16 vCPUs (AMD EPYC).", "Our DFT code, r²SCAN single point with band energies (12 atoms, 224 k-points, bands at 204 k-points): 16 s on 16 vCPUs (AMD EPYC)."]}}